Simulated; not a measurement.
{"formula": "ZrNb2W", "space_group": "P4/mmm", "property": "plasma frequency and Fermi velocity", "method": {"name": "r²SCAN", "program": "The DFT code and BoltzTraP2 26.3.1", "known_error": "In our tests on 28 metals, its plasma frequencies missed the measured ones by 13% in the median and were mostly too high, most of all in the magnets Fe and FeSn, at 1.7 and 2.6 times the measured."}, "notes": ["BoltzTraP2 interpolated the bands from 600 irreducible k-points. The sums over the Fermi surface are at 300 K, without spin–orbit coupling. The plasma frequency is Drude's, unscreened. All electrons are taken to have one mean free path λ, which isn't calculated. Correlations that make electrons heavier are left out."], "values": {"plasma_frequency_eV": 6.14, "rms_fermi_velocity_1e5_m_per_s": 4.36, "resistivity_times_mean_free_path_1e-16_ohm_m2": 6.49, "lowest_plasma_frequency_eV": 5.21, "highest_plasma_frequency_eV": 6.55, "resistivity_times_mean_free_path_along_best_axis_1e-16_ohm_m2": 5.55, "resistivity_times_mean_free_path_along_worst_axis_1e-16_ohm_m2": 9.77}, "structure": {"cell": {"a": 3.265, "c": 6.968}, "sites": [["Zr", "1a", 0, 0, 0], ["Nb", "2h", 0.5, 0.5, 0.2768], ["W", "1b", 0, 0, 0.5]], "relaxed_in": "r²SCAN", "starting_structure": "a calculated one from the Alexandria database"}, "ground_state": {"method": "r²SCAN", "program": "dft", "energy_above_hull_meV_per_atom": 118, "magnetic_order": "none"}, "notes_on_the_results": {"notes": ["The plasma frequency is 6.55 eV in the ab plane and 5.21 along c, with a root mean square of 6.14. On their own k-mesh, these sums have 1.41 states per eV and atom at the Fermi level.", "The resistivity times λ is 5.55 × 10⁻¹⁶ Ω m² in the ab plane and 9.77 along c, with a harmonic mean of 6.49."]}, "run_times": {"this_property": ["r²SCAN single point with band energies, 5 runs (4 atoms, 576 k-points): from 9 s (bands at 105 k-points) to 18 s (bands at 320 k-points) on 4 vCPUs, summing to 65 s.", "BoltzTraP2, band interpolation and Boltzmann transport, 3 runs (4 atoms, 6 bands): from 7 s (105 irreducible k-points) to 11 s (600 irreducible k-points) on 4 vCPUs (Intel Xeon), summing to 25 s.", "Together these used 6.0 vCPU-minutes."]}}